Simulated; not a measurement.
{"formula": "Cs3Au2Br", "space_group": "Immm", "property": "refractive index and optical absorption", "method": {"name": "r²SCAN by independent particles, moved to HSE06's gap, without excitons, local fields, phonons or spin–orbit coupling", "program": "dft", "known_error": "In our tests on 54 crystals with direct gaps over 1.2 eV, it missed the refractive index measured below the gap by 3% on average, while Abbe numbers were about a quarter too high, and absorption near the edge was often only half the measured."}, "notes": ["The onsets share the error of HSE06's gap. In our tests on 150 semiconductors to which it gave 1 to 4 eV, HSE06 missed the measured gap by 0.3 eV on average, and was up to about 1 eV too narrow in ionic ones.", "Coordinates of k are in the reciprocal axes of the conventional cell.", "The remaining notes are on the crystal's structure and ground state.", "In an intermetallic compound, boride, carbide or silicide of a transition metal, the gap in r²SCAN can be too wide as well as too narrow."], "structure": {"cell": {"a": 5.147, "b": 7.288, "c": 15.505}, "sites": [["Cs", "2a", 0, 0, 0], ["Cs", "4i", 0, 0, 0.334], ["Au", "4j", 0.5, 0, 0.1666], ["Br", "2d", 0.5, 0, 0.5]], "relaxed_in": "r²SCAN", "starting_structure": "a calculated one from the Alexandria database"}, "values": {"refractive_index_at_long_wavelengths": 1.92, "electronic_permittivity": 3.68, "refractive_index_at_589_nm": 2.04, "refractive_index_at_589_nm_by_polarisation": {"along a": 2.04, "along b": 2.05, "along c": 2.03}, "birefringence_at_long_wavelengths": 0.01, "birefringence_at_589_nm": 0.018, "abbe_number": 9.0, "onset_of_direct_absorption_at_1_per_μm_eV": 3.23, "onset_above_band_gap_eV": 0.13, "onset_of_direct_absorption_at_10_per_μm_eV": 3.43, "direct_absorption_at_589_nm_per_μm": 0, "efficiency_of_an_ideal_solar_cell_0.5_μm_thick_by_direct_absorption_percent": 2.5}, "ground_state": {"method": "r²SCAN", "program": "dft", "energy_above_hull_meV_per_atom": 46, "magnetic_order": "none"}, "notes_on_the_results": {"notes": ["Every transition is moved up by 0.18 eV, which makes the least direct gap 3.23 eV, as in HSE06. The band gap in HSE06 is 3.10 eV, and without phonons nothing is absorbed between the two.", "The transition across r²SCAN's least direct gap, at the zone-boundary point k = (0.5, 0.5, 0), is allowed: its Kane energy 2|p|²/m is 2.20 eV, as a mean over polarisations (4.4 along a, 2.2 along b and 0.00 along c).", "Up to 10 eV, the mean ε₂, smoothed by 0.1 eV, has peaks of 4.7 at 3.8 eV, 5.0 at 4.9 eV and 2.1 at 8.0 eV.", "Sunlight (AM1.5G) offers 1.3 mA/cm² above the band gap of 3.10 eV, of which a film 500 nm thick on a mirror, with no reflection at its front, absorbs 1.0 by direct transitions. With only the radiative loss of a perfect absorber with that gap, a film's efficiency would be 2.5%."]}, "run_times": {"this_property": ["HSE06 single point with band energies (6 atoms, 48 k-points, bands at 4 k-points): 18 s on 16 vCPUs (Intel Xeon).", "r²SCAN single point with independent-particle optics (6 atoms, 64 k-points, 32-point k-mesh for the optics, 84 bands, k·p interpolation between the k-points): 33 s on 4 vCPUs (Intel Xeon).", "r²SCAN single point with independent-particle optics (6 atoms, 64 k-points, 1 k-point for the optics, 19 empty bands): 14 s on 4 vCPUs (Intel Xeon).", "Together these used 7.9 vCPU-minutes."]}}